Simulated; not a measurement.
{"formula": "La2Cu3Zn4Ga", "space_group": "P-4m2", "property": "orbital make-up of the electronic states", "method": {"name": "r²SCAN, with Löwdin's projections of the states", "program": "our DFT code", "known_error": "In our tests on 61 crystals, our DFT code and VASP agreed within 0.05 eV on a centre and 1 point on a share nine times in ten, but another choice of orbitals often changes a share by 10 to 60% of itself, and typically moves a centre by 0.1 eV, or by 0.3 for an early metal's d and 0.7 for a metal's p."}, "notes": ["Our DFT code projects the states on free atoms' orbitals, made orthogonal by Löwdin's method, and our own script averages over energy, so counts and shares are approximate.", "A shell's centre is the mean energy of the middle 80% of its filled states, over all its element's atoms, and its marks are the means around their 10% and 90% points. Its count includes its share of the bonds, so a formally empty shell has one too.", "In our tests against measurement (in arXiv:1505.05245 and arXiv:2007.11150), r²SCAN put the d states of Zn and Cd 1.6 to 3.2 eV too high.", "Energies are from the Fermi level, and states are counted down to −12 eV, or −17 for La 5d, Zn 3d, Ga 4s and Ga 4p. A shell may have gaps between its marks, so its centre is a mean and needn't be a level. Weight in a distant band can pull a mark far out, and the centre too.", "Densities of states are of both spins, and are converged to about 5%, except beside narrow peaks and in dips. Those at the Fermi level are averaged over about 0.1 eV, so beside a steep edge they take in its tail.", "The rest of the states lies in shells that aren't named, such as most elements' outer s, or in no orbital, as between the atoms. Most metals' empty p shells aren't projected on, so their neighbours' counts and shares take in part of that weight.", "The d shell of La is wide enough to take in part of the neighbours' states, so its weight in the filled states and at the Fermi level can be too high.", "The f shell of La is empty in the free atom, so its count is mixed in from other states, and its weight in the filled states and at the Fermi level depends much on the projection."], "structure": {"cell": {"a": 4.304, "c": 9.992}, "sites": [["La", "2g", 0, 0.5, 0.248], ["Cu", "1a", 0, 0, 0], ["Cu", "2g", 0, 0.5, 0.6218], ["Zn", "1c", 0.5, 0.5, 0.5], ["Zn", "1d", 0, 0, 0.5], ["Zn", "2g", 0, 0.5, 0.867], ["Ga", "1b", 0.5, 0.5, 0]], "relaxed_in": "r²SCAN", "starting_structure": "a calculated one from the Alexandria database"}, "values": {"filled_shells": {"La 5d": {"electrons_per_atom": 2.6, "centre_eV": -2.16, "lower_mark_eV": -6.0, "upper_mark_eV": -0.2}, "La 4f": {"electrons_per_atom": 0.2, "centre_eV": -1.56, "lower_mark_eV": -4.7, "upper_mark_eV": -0.1}, "Cu 3d": {"electrons_per_atom": 9.8, "centre_eV": -3.07, "lower_mark_eV": -3.7, "upper_mark_eV": -2.5}, "Zn 3d": {"electrons_per_atom": 9.9, "centre_eV": -7.33, "lower_mark_eV": -7.5, "upper_mark_eV": -7.1}, "Ga 4s": {"electrons_per_atom": 1.4, "centre_eV": -6.33, "lower_mark_eV": -8.6, "upper_mark_eV": -2.1}, "Ga 4p": {"electrons_per_atom": 2.9, "centre_eV": -2.5, "lower_mark_eV": -6.1, "upper_mark_eV": -0.4}}, "states_at_the_fermi_level_per_eV_per_atom": 0.67, "mean_states_per_eV_per_atom_in_ranges_from_the_fermi_level": {"−1.5 to 0 eV": 0.48, "−0.3 to 0 eV": 0.67, "0 to 0.3 eV": 0.72, "0 to 1.5 eV": 0.46}, "shares_at_the_fermi_level_percent": {"La 5d": 44, "Ga 4p": 9, "Cu 3d": 4, "La 4f": 3, "Zn 3d": 1, "Ga 4s": 1, "the rest": 38}, "states_at_the_fermi_level_per_eV_per_atom_of_its_element": {"La 5d": 1.46, "La 4f": 0.11, "Cu 3d": 0.094, "Zn 3d": 0.013, "Ga 4s": 0.051, "Ga 4p": 0.61}}, "ground_state": {"method": "r²SCAN", "program": "our DFT code", "energy_above_hull_meV_per_atom": 72, "magnetic_order": "none"}, "notes_on_the_results": {"notes": ["Within 1.5 eV of the Fermi level the density of states, per eV and atom and averaged over about 0.1 eV, is highest (0.78) at +0.20 eV. It stays above half of that from −1.58 to +0.78 eV, which reaches beyond those 1.5 eV. Within 1.5 eV of the Fermi level it is lowest (0.29) at +1.40 eV."]}, "run_times": {"this_property": ["Our DFT code, r²SCAN single point with density of states (10 atoms, 256 k-points, 1,575-point k-mesh for the density of states): 33 s on 16 vCPUs (AMD EPYC)."]}}